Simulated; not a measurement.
{"formula": "UHI2", "space_group": "R3m", "property": "effective masses", "method": {"name": "r²SCAN+rVV10 without spin–orbit coupling or phonons, as the bare bands' conductivity masses, averaged over each edge's carriers at 300 K", "program": "The DFT code and BoltzTraP2 26.3.1", "known_error": "We have no test on magnets or on bands as narrow as its holes', whose masses depend strongly on the functional, and whose real carriers often hop as small polarons."}, "notes": ["A carrier's mass is the harmonic mean over directions.", "The distance to the next band is the least at one k-point, among the states within 0.1 eV of the edge.", "The masses are averaged over magnetic domains.", "The moments are held in their order, which a real crystal may have lost at 300 K. Another order, even of nearly the same energy, can halve or double a heavy mass.", "Values are capped at 50 mₑ. A heavier mass is only rough, and the interpolation's noise can make it far too light.", "The magnetic cell is 4 times as large as the crystal's primitive cell. That folds the bands, so the next band can be the same one, brought from another wavevector.", "In reality an actinide's 5f bands are much changed by spin–orbit coupling and by correlation, which are left out, so the figures for any edge that is made of them are only a rough guide.", "The remaining notes are on the crystal's structure and ground state.", "A partly filled 5f shell has several states in r²SCAN, and a calculation can end in one that is up to 0.1 eV per atom above the lowest, with another gap and another ranking of the magnetic orders.", "The ground state's moments on uranium are the spins alone, without the orbital moments that spin–orbit coupling brings. The real moments on uranium, and their order, may be quite different, or they may vanish.", "r²SCAN puts the filled 5f levels of uranium too high and the empty ones too low, so the real gap may be much wider than r²SCAN's, as it was by 1.5 to 2 eV in our tests of three dioxides.", "With spin–orbit coupling a gap in r²SCAN+rVV10 is usually too narrow, so it needn't be nearer the real one than the gap without.", "r²SCAN+rVV10 can choose the wrong magnetic order, or give one to a crystal that really has none."], "caution": "Some of these results are doubtful; see the notes after them.", "values": {"electron_mass_mₑ": 1.2, "electron_masses_by_direction_mₑ": {"in the ab plane": 1.1, "along c": 1.7}, "electron_density_of_states_mass_mₑ": 1.1, "effective_density_of_conduction_states_at_300_K_per_cm3": 3e+19, "distance_to_the_next_conduction_band_of_its_spin_eV": 0.2, "hole_mass_mₑ": 8.5, "hole_masses_by_direction_mₑ": {"in the ab plane": 5.8, "along c": "over 50"}, "hole_density_of_states_mass_mₑ": 11, "effective_density_of_valence_states_at_300_K_per_cm3": 9.4e+20, "distance_to_the_next_valence_band_of_its_spin_eV": 0.0}, "structure": {"cell": {"a": 4.099, "c": 23.356}, "sites": [["U", "3a", 0, 0, 0], ["H", "3a", 0, 0, 0.3333], ["I", "3a", 0, 0, 0.5735], ["I", "3a", 0, 0, 0.7597]], "relaxed_in": "r²SCAN+rVV10", "starting_structure": "a calculated one from the Alexandria database"}, "ground_state": {"method": "r²SCAN+rVV10", "program": "dft", "energy_above_hull_meV_per_atom": 0, "magnetic_order": "antiferromagnetic", "kind_of_order_is_decided_in_this_method": false}, "notes_on_the_results": {"notes": ["Holes: 5.83 mₑ in the ab plane and 100 along c, with a harmonic mean of 8.50. Their density-of-states mass, with all bands and valleys, is 11.2 mₑ. At the edge's own wavevector, the next band of its spin lies 0.05 eV lower. Among the states within 0.1 eV of the edge, that vertical distance falls to zero.", "The gap of these bands, 0.90 eV, is well under HSE06's, 2.03, so their edges may be other states than the real ones, or have other shapes.", "The remaining notes are on the crystal's structure and ground state.", "The magnetic order is undecided, since the states that were compared may fill their orbitals differently.", "In its magnetic order, a distortion shifts atoms by up to 0.01 Å, which is averaged out in the structure that is given."]}, "run_times": {"this_property": ["r²SCAN+rVV10 single point with band energies, 5 runs (16 atoms, 108 k-points, spin-polarised): from 14 min (bands at 40 k-points) to 35 min (bands at 260 k-points) on 16 vCPUs, summing to 2.3 h.", "BoltzTraP2, band interpolation and Boltzmann transport (16 atoms, 20 bands, 510 irreducible k-points): 4 s on 4 vCPUs (AMD EPYC).", "Together these used 36 vCPU-hours."]}}